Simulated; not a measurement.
{"formula": "TlHgUBr6", "space_group": "P-31c", "property": "effective masses", "method": {"name": "r²SCAN+U without spin–orbit coupling or phonons, as the bare bands' conductivity masses, averaged over each edge's carriers at 300 K", "program": "The DFT code and BoltzTraP2 26.3.1"}, "notes": ["A carrier's mass is the harmonic mean over directions.", "The distance to the next band is the least at one k-point, among the states within 0.1 eV of the edge.", "The masses are averaged over magnetic domains.", "The moments are held in their order, which a real crystal may have lost at 300 K. Another order, even of nearly the same energy, can halve or double a heavy mass.", "These masses can depend strongly on the U, and with the same U two codes differed by a quarter in one of our tests. Real carriers in such a crystal may hop as small polarons, which are left out.", "In reality an actinide's 5f bands are much changed by spin–orbit coupling and by correlation, which are left out, so the figures for any edge that is made of them are only a rough guide.", "The remaining notes are on the crystal's structure and ground state.", "The ground state's moments on uranium are the spins alone, without the orbital moments that spin–orbit coupling brings. The real moments on uranium, and their order, may be quite different, or they may vanish.", "In our tests on UO₂, CeO₂ and CeF₃, the gap in r²SCAN+U was about 1 to 3 eV too narrow (against the measured gaps in Chen and Kaltsoyannis, J. Phys. Chem. C 126, 11426, 2022; Lukens et al., Chemical Science, 2023; and Itoh et al., Journal of Luminescence, 2009).", "With spin–orbit coupling a gap in r²SCAN+U is usually too narrow, so it needn't be nearer the real one than the gap without.", "r²SCAN+U can choose the wrong magnetic order, or give one to a crystal that really has none."], "caution": "Some of these results are doubtful; see the notes after them.", "structure": {"cell": {"a": 8.147, "c": 13.284}, "sites": [["Tl", "2c", "1/3", "2/3", 0.25], ["Hg", "2b", 0, 0, 0], ["U", "2d", "2/3", "1/3", 0.25], ["Br", "12i", 0.0578, 0.3992, 0.6325]], "relaxed_in": "r²SCAN+U (U = 1 eV on uranium)", "starting_structure": "a calculated one from the Alexandria database"}, "values": {"electron_mass_mₑ": 30, "electron_masses_by_direction_mₑ": {"in the ab plane": 26, "along c": 40}, "electron_density_of_states_mass_mₑ": 20, "effective_density_of_conduction_states_at_300_K_per_cm3": 2.3e+21, "distance_to_the_next_conduction_band_of_its_spin_eV": 0.0, "hole_mass_mₑ": 3.9, "hole_masses_by_direction_mₑ": {"in the ab plane": 5.2, "along c": 2.6}, "hole_density_of_states_mass_mₑ": 3.4, "effective_density_of_valence_states_at_300_K_per_cm3": 1.6e+20, "distance_to_the_next_valence_band_of_its_spin_eV": 0.0}, "ground_state": {"method": "r²SCAN+U", "program": "dft", "energy_above_hull_meV_per_atom": 130, "magnetic_order": "antiferromagnetic"}, "notes_on_the_results": {"notes": ["The gap of these bands, 0.78 eV, is well under HSE06's, 1.31, so their edges may be other states than the real ones, or have other shapes.", "The magnetic cell is twice as large as the crystal's primitive cell. That folds the bands, so the next band can be the same one, brought from another wavevector.", "The remaining notes are on the crystal's structure and ground state.", "The ground state's band edges weren't searched for again with spin–orbit coupling, so its gap with that may be too wide."], "on_the_method": {"known_error": "We have no test on magnets or on bands as narrow as its electrons' and holes', whose masses depend strongly on the functional and the U, and whose real carriers often hop as small polarons."}}, "run_times": {"this_property": ["r²SCAN+U single point with band energies, 8 runs (36 atoms, 54 k-points, spin-polarised): from 2.3 min (bands at 1 k-point) to 14 min (bands at 160 k-points) on 16 vCPUs (Intel Xeon), summing to 78 min.", "BoltzTraP2, band interpolation and Boltzmann transport (36 atoms, 20 bands, 164 irreducible k-points): 4 s on 4 vCPUs (AMD EPYC).", "Together these used 21 vCPU-hours."]}}